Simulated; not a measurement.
{"formula": "Cu2ZnSiTe3S", "space_group": "Cm", "property": "point defect", "of": {"defect": "S vacancy"}, "method": {"name": "DD-RSH-CAM supercell at one k-point, with the atoms held where r²SCAN left them after a search in PBEsol, and corrected for its size", "program": "VASP 6.6.1, with our DFT code for the band gap and the permittivities, and pydefect 0.10.1 for the correction", "known_error": "Seven anion vacancies' levels were 0.2 eV from measured ones on average."}, "notes": ["Charges from +2 to 0 were calculated, in a supercell of 48 atoms whose images lie 10.8 Å apart. There, at one mean-value k-point, away from Γ, VASP relaxed seven defect structures with PBEsol, and then, with r²SCAN, the best at each charge that the defect held. A relaxation stops, often at its first step in the second functional, once it is predicted to gain under 4 meV more in the first or 8 meV in the second, and that gain is counted. One that runs out of steps may have up to 50 meV left. The size correction (after Kumagai and Oba) uses a static permittivity of 11.8 to 12.3 by axis.", "The remaining notes are on the crystal's structure and ground state.", "r²SCAN puts Cu's and Ag's filled d levels too high, so such a compound's gap is typically 0.6 to 1.1 eV too narrow, and can close."], "caution": "Some of these results are doubtful; see the notes after them.", "structure": {"cell": {"a": 8.15, "b": 8.236, "c": 7.008, "beta": 124.71}, "sites": [["Cu", "4b", 0, 0.2234, 0], ["Zn", "2a", 0.4683, 0, 0.4627], ["Si", "2a", 0.0046, 0, 0.4626], ["Te", "2a", 0.6222, 0, 0.2084], ["Te", "4b", 0.12, 0.2422, 0.7334], ["S", "2a", 0.1074, 0, 0.2331]], "relaxed_in": "r²SCAN", "starting_structure": "a calculated one from the Open Quantum Materials Database"}, "values": {"host_band_gap_eV": 1.29, "stable_charges": null, "transition_levels": null}, "ground_state": {"method": "r²SCAN", "program": "our DFT code", "energy_above_hull_meV_per_atom": 48, "magnetic_order": "none"}, "notes_on_the_results": {"notes": ["VASP then ran DD-RSH-CAM on one of the defect's structures and on the perfect cell, with the atoms held. Those are the states that were stable in r²SCAN or might become so, and the hybrid hasn't tested any other charge. The valence-band top is the perfect cell's highest level, moved by r²SCAN's step from its k-point to the true top, and the gap of 1.3 eV is DD-RSH-CAM's by our DFT code. These values leave out spin–orbit coupling, which narrows the ground state's gap by 0.06 eV. DD-RSH-CAM's share of exact exchange falls from 100% at short range to 10% at long range, which is the inverse of the crystal's electronic permittivity, and is half way between at 0.4 Å. In our tests DD-RSH-CAM gives Cu₂O its measured gap, but makes those of CuCl, CuBr and CuI 0.5 to 0.8 eV too wide.", "The study in r²SCAN has these doubts. A separate search, for the crystal's doping limits, found this defect lower, with a formation energy at the valence-band top of 3.61 eV at a charge of −2. So which charges are stable isn't settled, nor is any level or energy that this undercuts. The hybrid ran only on its structures, so a level beside a charge of −2 isn't settled here either.", "The defect seems to be neutral at every Fermi level, with no level found in the gap. No positive state was found to be stable in the gap. No negative state was found to be stable in the gap.", "Counting from the valence-band top, the study from r²SCAN's energies, in HSE06's gap of 1.1 eV, has no level in the gap.", "At a charge of 0, its nearest Si (at first 2.20 Å away) moves about 0.4 Å inwards, its 2 nearest Cu (at first 2.28 Å away) move about 0.55 Å outwards, and its nearest Zn (at first 2.42 Å away) moves about 0.85 Å outwards.", "No run was made at a negative charge, since the search stops where PBEsol shows no level of the defect's own for more electrons, so such a state isn't ruled out."]}, "run_times": {"this_property": ["Our DFT code, r²SCAN DFPT permittivity and Born charges with their ground state (8 atoms, 200 k-points, further k-points of its own for the field's response): 98 s on 16 vCPUs (AMD EPYC).", "Our DFT code, RPA@r²SCAN dielectric matrix at one q-point with its ground state (8 atoms, 4 k-points, 807 empty bands, 150 eV screening cutoff): 29 s on 16 vCPUs (AMD EPYC).", "Our DFT code, DD-RSH-CAM single point (8 atoms, 75 k-points): 1.7 min on 16 vCPUs (AMD EPYC).", "Our DFT code, DD-RSH-CAM's screened stand-in single point with band energies (8 atoms, 75 k-points, bands at 3 k-points): 2.2 min on 16 vCPUs (AMD EPYC).", "Our DFT code, r²SCAN single point (8 atoms, 60 k-points): 8 s on 4 vCPUs (Intel Xeon 6975P-C).", "Our DFT code, HSE06 single point with band energies (8 atoms, 75 k-points, bands at 3 k-points): 1.8 min on 16 vCPUs (AMD EPYC).", "Our DFT code, r²SCAN single point with band energies (8 atoms, 100 k-points, bands at 4 k-points): 17 s on 4 vCPUs (Intel Xeon Platinum 8488C).", "Our DFT code, r²SCAN DFPT Γ-point phonons, permittivity and Born charges with their ground state (8 atoms, 200 k-points, further k-points of its own for the field's response): 2.2 min on 16 vCPUs (AMD EPYC).", "pydefect, finite-size charge corrections, 5 runs: 2 to 4 s each on 4 vCPUs (AMD EPYC), summing to 16 s.", "Its runs, timed or not, include those on the perfect crystal, and the semilocal search for the defect's structures."]}}